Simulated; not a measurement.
{"formula": "Pb4Zr2Sb2O13", "space_group": "Imm2", "property": "orbital make-up of the electronic states", "method": {"name": "r²SCAN, with Löwdin's projections of the states", "program": "our DFT code", "known_error": "In our tests on 61 crystals, our DFT code and VASP agreed within 0.05 eV on a centre and 1 point on a share nine times in ten, but another choice of orbitals often changes a share by 10 to 60% of itself, and typically moves a centre by 0.1 eV, or by 0.3 for an early metal's d and 0.7 for a metal's p."}, "notes": ["Our DFT code projects the states on free atoms' orbitals, made orthogonal by Löwdin's method, and our own script averages over energy, so counts and shares are approximate.", "A shell's centre is the mean energy of the middle 80% of its filled states, over all its element's atoms, and its marks are the means around their 10% and 90% points. Its count includes its share of the bonds, so a formally empty shell has one too.", "What a shell has below the lowest energy that is counted, as in the 2s bands of N, O and F, is left out, so its count can be short.", "Energies are from the valence-band top, and states are counted down to −12 eV, or −17 for Pb 6s and Sb 5s. A shell may have gaps between its marks, so its centre is a mean and needn't be a level. Weight in a distant band can pull a mark far out, and the centre too.", "The shares of the highest filled and the lowest empty state are means over any states that are degenerate with them. Those within 0.3 eV can differ, since a flatter band nearby can outweigh that state.", "The rest of the states lies in shells that aren't named, such as most elements' outer s, or in no orbital, as between the atoms. Most metals' empty p shells aren't projected on, so their neighbours' counts and shares take in part of that weight.", "These states are calculated without spin–orbit coupling, which would split Pb 6p and Sb 5p.", "The remaining notes are on the crystal's structure and ground state.", "The gap in r²SCAN is typically 20 to 30% too narrow, by our tests.", "With spin–orbit coupling a gap in r²SCAN is usually too narrow, so it needn't be nearer the real one than the gap without."], "structure": {"cell": {"a": 7.544, "b": 7.581, "c": 10.687}, "sites": [["Pb", "4c", 0.2455, 0, 0], ["Pb", "4d", 0, 0.251, 0.2531], ["Zr", "4d", 0, 0.2518, 0.7529], ["Sb", "4c", 0.2505, 0, 0.5027], ["O", "2a", 0, 0, 0.1316], ["O", "2a", 0, 0, 0.4367], ["O", "2a", 0, 0, 0.8392], ["O", "2b", 0, 0.5, 0.0667], ["O", "2b", 0, 0.5, 0.6777], ["O", "8e", 0.2028, 0.313, 0.8792], ["O", "8e", 0.2053, 0.1885, 0.6265]], "relaxed_in": "r²SCAN", "starting_structure": "a calculated one from the Materials Project"}, "values": {"filled_shells": {"Pb 6s": {"electrons_per_atom": 1.8, "centre_eV": -5.49, "lower_mark_eV": -7.4, "upper_mark_eV": -0.5}, "Pb 6p": {"electrons_per_atom": 1.0, "centre_eV": -2.88, "lower_mark_eV": -5.1, "upper_mark_eV": -1.1}, "Zr 4d": {"electrons_per_atom": 1.7, "centre_eV": -3.06, "lower_mark_eV": -5.5, "upper_mark_eV": -1.0}, "Sb 5s": {"electrons_per_atom": 0.7, "centre_eV": -8.01, "lower_mark_eV": -8.7, "upper_mark_eV": -5.7}, "Sb 5p": {"electrons_per_atom": 1.0, "centre_eV": -4.65, "lower_mark_eV": -6.0, "upper_mark_eV": -2.9}, "O 2p": {"electrons_per_atom": 5.0, "centre_eV": -2.25, "lower_mark_eV": -5.3, "upper_mark_eV": -0.6}}, "shares_within_0.3_eV_of_the_valence_band_top_percent": {"O 2p": 71, "Pb 6s": 21, "Pb 6p": 4, "Zr 4d": 2, "the rest": 2}, "shares_within_0.3_eV_of_the_conduction_band_bottom_percent": {"Pb 6p": 69, "O 2p": 9, "Pb 6s": 5, "Sb 5p": 2, "the rest": 15}, "shares_of_the_highest_filled_state_percent": {"O 2p": 73, "Pb 6s": 21, "Pb 6p": 3, "the rest": 2}, "shares_of_the_lowest_empty_state_percent": {"Pb 6p": 71, "O 2p": 7, "Pb 6s": 3, "Sb 5p": 2, "the rest": 16}}, "ground_state": {"method": "r²SCAN", "program": "our DFT code", "energy_above_hull_meV_per_atom": 0, "magnetic_order": "none"}, "run_times": {"this_property": ["Our DFT code, r²SCAN single point with density of states (21 atoms, 5×5×5 k-mesh, 11×11×11 k-mesh for the density of states): 2.4 min on 16 vCPUs (Intel Xeon)."]}}